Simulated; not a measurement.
{"formula": "Cr2SnGeO8", "space_group": "C2/m", "property": "band gap", "method": {"name": "HSE06, without phonons or spin–orbit coupling, but for the values that name the coupling", "program": "dft", "known_error": "In our tests on 44 magnetic insulators of 3d metals, HSE06 missed the measured gap, mostly an edge of absorption, by 0.7 eV on average, and was usually too wide."}, "notes": ["HSE06's band edges were sought on its k-mesh, at points where the ground state's bands lie at or near their edges, and where its own levels pointed to a narrower gap. So a place that symmetry doesn't fix is usually taken from those bands, and is only rough.", "HSE06 can hold up moments and open a false gap in a compound that is really a metal, as many with one d electron or a mixed valence are.", "That is with the moments along c, and is only an estimate, since a magnet's band edges may be other states in the two methods.", "Coordinates of k are in the reciprocal axes of the conventional cell.", "The remaining notes are on the crystal's structure and ground state.", "r²SCAN+U can choose the wrong magnetic order, or give one to a crystal that really has none.", "With a U, an order of the d orbitals can distort a crystal far more than it really does."], "values": {"band_gap_eV": 1.75, "gap_type": "direct", "valence_top_at": "near k = (0.51, 0, 0.43)", "conduction_bottom_at": "near k = (0.51, 0, 0.43)", "least_direct_gap_eV": 1.75, "band_gap_with_spin_orbit_eV": 1.75, "sizes_of_the_largest_moments_within_atomic_spheres_μB": {"Cr": 1.75}}, "structure": {"cell": {"a": 6.426, "b": 6.365, "c": 5.957, "beta": 91.42}, "sites": [["Cr", "4i", 0.4983, 0, 0.7432], ["Sn", "2a", 0, 0, 0], ["Ge", "2c", 0, 0, 0.5], ["O", "4i", 0.3057, 0, 0.5053], ["O", "4i", 0.3175, 0, 0.0054], ["O", "8j", 0.0008, 0.1981, 0.7323]], "relaxed_in": "r²SCAN+U (U = 1 eV on Cr)", "starting_structure": "a calculated one from the Alexandria database"}, "ground_state": {"method": "r²SCAN+U", "program": "dft", "energy_above_hull_meV_per_atom": 65, "band_gap_eV": 0.18, "band_gap_with_spin_orbit_eV": 0.18, "magnetic_order": "ferromagnetic"}, "notes_on_the_results": {"notes": ["Both edges belong to the majority spin.", "Spin–orbit coupling doesn't change the gap in r²SCAN+U on this structure, and so is taken not to change HSE06's.", "The coupling changes the ground state's gap by at most a third, and on average narrows its direct gaps by under a third of the least one, so the bands are taken not to be inverted by it.", "The remaining notes are on the crystal's structure and ground state.", "The crystal's relaxation began in space group Cmmm with 12 atoms in the primitive cell, and didn't keep that symmetry.", "The gap depends on the magnetic order: on the k-points of the final runs in r²SCAN+U, an order with opposed spins at +4.6 meV per Cr has a gap about 0.3 eV wider than the given order's."]}, "run_times": {"this_property": ["HSE06 single point with band energies, 2 runs (12 atoms, 75 k-points, spin-polarised): 33 s (bands at 7 k-points) and 42 s (bands at 14 k-points) on 16 vCPUs (AMD EPYC)."]}}